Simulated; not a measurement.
{"formula": "AgVP2Se6", "space_group": "P1", "property": "band gap", "method": {"name": "HSE06, without phonons or spin–orbit coupling", "program": "dft", "known_error": "In our tests on 44 magnetic insulators of 3d metals, HSE06 missed the measured gap, mostly an edge of absorption, by 0.7 eV on average, and was usually too wide."}, "notes": ["The least direct gap is taken within one spin.", "HSE06 can open a false gap in a magnetic chalcogenide, pnictide or intermetallic compound of V, Cr, Fe, Co or Ni that is really a metal, or make a real gap far too wide: in one of our tests three times the measured one.", "Coordinates of k are in the reciprocal axes of the conventional cell.", "The remaining notes are on the crystal's structure and ground state.", "r²SCAN+rVV10 can choose the wrong magnetic order, or give one to a crystal that really has none."], "values": {"band_gap_eV": 1.53, "gap_type": "between opposite spins", "valence_top_at": "zone-boundary point k = (0, 0.5, 0)", "conduction_bottom_at": "zone-boundary point k = (0.5, 0.5, 0)", "least_direct_gap_eV": 1.57, "least_direct_gap_at": "zone-boundary point k = (0.5, 0.5, 0)"}, "structure": {"cell": {"a": 6.316, "b": 6.317, "c": 7.021, "alpha": 81.93, "beta": 73.29, "gamma": 60.96}, "sites": [["Ag", "1a", 0, 0, 0], ["V", "1a", 0.6994, 0.7004, 0.9999], ["P", "1a", 0.3045, 0.3453, 0.1646], ["P", "1a", 0.3993, 0.3553, 0.8365], ["Se", "1a", 0.0801, 0.3854, 0.7495], ["Se", "1a", 0.307, 0.9991, 0.2554], ["Se", "1a", 0.4654, 0.6709, 0.7555], ["Se", "1a", 0.5928, 0.3883, 0.2456], ["Se", "1a", 0.7404, 0.0045, 0.7372], ["Se", "1a", 0.9215, 0.6569, 0.2596]], "relaxed_in": "r²SCAN+rVV10", "starting_structure": "a measured one from the Crystallography Open Database"}, "ground_state": {"method": "r²SCAN+rVV10", "program": "dft", "energy_above_hull_meV_per_atom": 0, "band_gap_eV": 0.51, "magnetic_order": "ferromagnetic", "kind_of_order_is_decided_in_this_method": false}, "notes_on_the_results": {"notes": ["The valence top is in the minority spin, and the conduction bottom in the other.", "The remaining notes are on the crystal's structure and ground state.", "The crystal's relaxation began in space group C2 with 10 atoms in the primitive cell, and didn't keep that symmetry."]}, "run_times": {"this_property": ["HSE06 single point with band energies (10 atoms, 40 k-points, bands at 10 k-points, spin-polarised): 4.8 min on 16 vCPUs (AMD EPYC)."]}}